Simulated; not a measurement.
{"formula": "CrNi3P4", "space_group": "Pm", "property": "Bader charges", "method": {"name": "r²SCAN, with Bader's analysis of the density", "program": "our DFT code", "known_error": "In our tests on over 100 crystals, our DFT code's and VASP's mean charges of an element differed by 0.01 e in the median, and by about 0.3 e at most, in perchlorates, where our DFT code's match a calculation with all the electrons."}, "notes": ["Sites are numbered by element in the order of the structure's list, and are given only where an element's atoms differ by 0.05 e or more.", "A Bader charge is not an oxidation state: in a salt it's usually smaller, and in an alloy it also counts how the atoms share the space.", "Our own script averages the atoms' charges, and gives any maximum of the density on a bond between two like atoms of a non-metal or metalloid to those atoms.", "Electrons between the atoms, as in an electride, count as an atom's unless the density has a maximum there.", "The remaining notes are on the crystal's structure and ground state.", "r²SCAN puts the magnetic metals Cr, Fe and Co too low in energy beside many of their compounds, so one that has been made can seem unstable, most of all where that element is among its competing phases.", "r²SCAN can give a metal moments that are too large, or that the real one lacks, and can choose the wrong order."], "structure": {"cell": {"a": 5.123, "b": 3.287, "c": 5.783, "beta": 90.04}, "sites": [["Cr", "1a", 0, 0, 0], ["Ni", "1a", 0.496, 0, 0.9003], ["Ni", "1b", 0.0066, 0.5, 0.3991], ["Ni", "1b", 0.5082, 0.5, 0.483], ["P", "1a", 0.3058, 0, 0.2739], ["P", "1a", 0.8087, 0, 0.6203], ["P", "1b", 0.2054, 0.5, 0.7699], ["P", "1b", 0.6977, 0.5, 0.1178]], "relaxed_in": "r²SCAN", "starting_structure": "a calculated one, made by putting other elements into a structure from the Materials Project or the Crystallography Open Database and relaxing it with the learned potential PET-OMat"}, "values": {"mean_charges_e": {"Cr": 0.94, "Ni": 0.24, "P": -0.41}, "charges_of_unlike_sites_e": {"P1": -0.36, "P2": -0.35, "P3": -0.45, "P4": -0.49}, "mean_basin_volumes_Å3": {"Cr": 9.1, "Ni": 9.9, "P": 14.7}}, "ground_state": {"method": "r²SCAN", "program": "our DFT code", "energy_above_hull_meV_per_atom": 68, "magnetic_order": "antiferromagnetic"}, "run_times": {"this_property": ["Our DFT code, r²SCAN single point with Bader charges (16 atoms, 448 k-points, spin-polarised): 2.8 min on 16 vCPUs (AMD EPYC)."]}}